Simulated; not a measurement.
{"formula": "Y3MgN", "space_group": "Cmmm", "property": "orbital make-up of the electronic states", "method": {"name": "r²SCAN, with Löwdin's projections of the states", "program": "our DFT code", "known_error": "In our tests on 61 crystals, our DFT code and VASP agreed within 0.05 eV on a centre and 1 point on a share nine times in ten, but another choice of orbitals often changes a share by 10 to 60% of itself, and typically moves a centre by 0.1 eV, or by 0.3 for an early metal's d and 0.7 for a metal's p."}, "notes": ["Our DFT code projects the states on free atoms' orbitals, made orthogonal by Löwdin's method, and our own script averages over energy, so counts and shares are approximate.", "A shell's centre is the mean energy of the middle 80% of its filled states, over all its element's atoms, and its marks are the means around their 10% and 90% points. Its count includes its share of the bonds, so a formally empty shell has one too.", "What a shell has below the lowest energy that is counted, as in the 2s bands of N, O and F, is left out, so its count can be short.", "Energies are from the Fermi level, and states are counted down to −12 eV. A shell may have gaps between its marks, so its centre is a mean and needn't be a level. Weight in a distant band can pull a mark far out, and the centre too.", "Densities of states are of both spins, and are converged to about 5%, except beside narrow peaks and in dips. Those at the Fermi level are averaged over about 0.1 eV, so beside a steep edge they take in its tail.", "The rest of the states lies in shells that aren't named, such as most elements' outer s, or in no orbital, as between the atoms. Most metals' empty p shells aren't projected on, so their neighbours' counts and shares take in part of that weight.", "The d shell of Y is wide enough to take in part of the neighbours' states, so its weight in the filled states and at the Fermi level can be too high."], "caution": "The crystal's structure or ground state is in some doubt; see the notes after the results.", "values": {"filled_shells": {"Y 4d": {"electrons_per_atom": 2.0, "centre_eV": -1.44, "lower_mark_eV": -4.1, "upper_mark_eV": -0.2}, "N 2p": {"electrons_per_atom": 4.2, "centre_eV": -3.67, "lower_mark_eV": -4.5, "upper_mark_eV": -2.7}}, "states_at_the_fermi_level_per_eV_per_atom": 0.62, "mean_states_per_eV_per_atom_in_ranges_from_the_fermi_level": {"−1.5 to 0 eV": 0.72, "−0.3 to 0 eV": 1.06, "0 to 0.3 eV": 0.49, "0 to 1.5 eV": 0.61}, "shares_at_the_fermi_level_percent": {"Y 4d": 80, "N 2p": 1, "the rest": 18}, "states_at_the_fermi_level_per_eV_per_atom_of_its_element": {"Y 4d": 0.83, "N 2p": 0.044}}, "structure": {"cell": {"a": 6.983, "b": 13.853, "c": 4.862}, "sites": [["Y", "4e", 0.25, 0.25, 0], ["Y", "4g", 0.2351, 0, 0], ["Y", "4j", 0, 0.1358, 0.5], ["Mg", "4j", 0, 0.3812, 0.5], ["N", "4i", 0, 0.1298, 0]], "relaxed_in": "r²SCAN", "starting_structure": "a calculated one from the Alexandria database"}, "ground_state": {"method": "r²SCAN", "program": "our DFT code", "energy_above_hull_meV_per_atom": 27, "magnetic_order": "none"}, "notes_on_the_results": {"notes": ["Within 1.5 eV of the Fermi level the density of states, per eV and atom and averaged over about 0.1 eV, is highest (1.38) at −0.25 eV. It stays above half of that from −0.62 to −0.03 eV. Within 1.5 eV of the Fermi level it is lowest (0.33) at the lower end of that range.", "The remaining notes are on the crystal's structure and ground state.", "Another structure of this formula, one from Alexandria in space group Pm-3m, lies 25 meV per atom below the crystal."]}, "run_times": {"this_property": ["Our DFT code, r²SCAN single point with density of states (10 atoms, 252 k-points, 1,694-point k-mesh for the density of states): 34 s on 16 vCPUs (AMD EPYC)."]}}